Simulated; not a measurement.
{"formula": "Li8OsO6", "space_group": "P-1", "property": "band gap", "method": {"name": "HSE06, without phonons or spin–orbit coupling", "program": "dft", "known_error": "In our one test on a magnet of a 4d or 5d metal HSE06's gap was about 2 eV wider than the measured one, and in 44 magnetic insulators of 3d metals it missed by 0.7 eV on average."}, "notes": ["Whether the gap is direct is judged in the zone of the magnetic cell, which is twice as large as the crystal's primitive cell and folds its bands.", "Spin–orbit coupling, which is left out, may change this gap.", "The remaining notes are on the crystal's structure and ground state.", "The magnetic orders were compared without spin–orbit coupling, which is strong on Os, and can change which is lowest.", "r²SCAN can choose the wrong magnetic order, or give one to a crystal that really has none."], "caution": "The crystal's structure or ground state is in some doubt; see the notes after the results.", "structure": {"cell": {"a": 5.312, "b": 5.409, "c": 5.852, "alpha": 90.88, "beta": 116.39, "gamma": 119.15}, "sites": [["Li", "2i", 0.1315, 0.2351, 0.6442], ["Li", "2i", 0.2568, 0.4912, 0.3605], ["Li", "2i", 0.304, 0.6375, 0.9772], ["Li", "2i", 0.4191, 0.8994, 0.6531], ["Os", "1a", 0, 0, 0], ["O", "2i", 0.134, 0.9062, 0.7578], ["O", "2i", 0.1524, 0.7623, 0.2411], ["O", "2i", 0.477, 0.3891, 0.2376]], "relaxed_in": "r²SCAN", "starting_structure": "a calculated one from the Open Quantum Materials Database"}, "values": {"band_gap_eV": 1.99, "gap_type": "indirect", "least_direct_gap_eV": 2.07, "band_gap_with_spin_orbit_eV": null}, "ground_state": {"method": "r²SCAN", "program": "dft", "energy_above_hull_meV_per_atom": 46, "band_gap_eV": 0.67, "band_gap_with_spin_orbit_eV": 0.56, "magnetic_order": "antiferromagnetic"}, "notes_on_the_results": {"notes": ["HSE06 with spin–orbit coupling isn't set up here for magnets. The change that the coupling makes in r²SCAN would leave a gap of 1.88 eV, but what it does to this partly filled shell there needn't hold in HSE06.", "The remaining notes are on the crystal's structure and ground state.", "The crystal's relaxation began in space group R-3 with 15 atoms in the primitive cell, and didn't keep that symmetry.", "By the formula's charges, its Os has four 5d electrons, and in an octahedron spin–orbit coupling usually leaves such an ion with no moment (J = 0). So the real crystal may well have no moments on Os, and no order of them. In our tests K₂OsBr₆ and Ba₂YIrO₆ kept their moments even with the coupling, though both are really non-magnetic (Warzanowski et al., doi:10.1103/PhysRevB.108.125120, 2023; and Hammerath et al., arXiv:1707.06027, 2017)."]}, "run_times": {"this_property": ["HSE06 single point with band energies (30 atoms, 36 k-points, bands at 7 k-points, spin-polarised): 79 s on 16 vCPUs (Intel Xeon)."]}}